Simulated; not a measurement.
{"material": "amorphous SiO₂/largely crystalline HfO₂ with an oxide layer of 50% B and 50% Ra", "family": "dipole layers between amorphous silica and largely crystalline hafnia", "design": {"dopant": "Ra", "codopant": "B", "share": 50}, "added_cations_1e14_per_cm2": {"B": 3.63, "Ra": 3.63}, "method": "Learned potentials made this structure. NEP89 quenched the two films, and PET-MAD relaxed them, and then, with every mass set to 25 u, melted the middle of the stack at 5000 K, held it at 3200 K for 4.5 ps, cooled it to 1400 K in 9 ps and then to 100 K, and relaxed it. r²SCAN at 500 eV (PAW, Γ point, dipole correction) then relaxed it for up to 12 steps, towards 0.12 eV/Å. Atoms tagged 0 stayed where the potentials put them, and those tagged 2 moved as one body. The undoped stacks' and crystalline oxides' values were calculated beforehand in the DFT code, with the same PAW files. A threshold shift is the vacuum step of a blank, which is the same stack with a layer of HfO₂, less this stack's.", "check_against_measurements": "This method missed its check: for six elements, differences between mean shifts were 0.32 V off, where 0.25 was allowed and predicting no change gives 0.44. That supports a large change's direction, and not its size. The other quantities are unchecked. No measured shift was compared for B. No measured shift was compared for Ra.", "limits": "There is no silicon channel, gate metal or fixed charge, and the layer was put at the interface by hand. The potentials have no explicit long-range electrostatics. PET-MAD's energies favour large dipoles more than r²SCAN's do, so it probably exaggerates differences between layers. The slab's free faces can set its gap. The melt's height is fixed by an assumed volume for each oxide, which the added thickness mostly repeats.", "note": "This is one small glass. Its step scatters from glass to glass by 0.6 to 1.2 V, depending on the layer, so only the mean of many is a prediction. A state's shares are as the DFT code divides it among the atoms, and another division would give other shares.", "zero_of_the_shifts": "The blank only adds HfO₂ to HfO₂, which should shift nothing, yet its vacuum step lies 0.26 ± 0.05 V from that of the stack with no layer, for an unknown cause. So the zero of these shifts is unsure by about that much, and those from the blank were mostly more negative than the measured ones.", "threshold_shift_of_all_cells_V": {"mean": -0.933, "standard_error": 0.08, "cells": 128, "mean_from_the_stack_with_no_layer": -0.669}, "r2SCAN": {"vacuum_step_hafnia_less_silica_eV": 0.285, "slab_gap_eV": 3.137, "highest_filled_state_shares": {"Si": 0.0, "O": 0.93, "Hf": 0.03, "Ra": 0.03, "B": 0.0}, "lowest_empty_state_shares": {"Si": 0.37, "O": 0.61, "Hf": 0.0, "Ra": 0.02, "B": 0.01}, "threshold_shift_V": -0.906, "largest_force_left_eV_per_angstrom": 0.069, "dopants": {"B": {"effective_coordination_number": 2.95, "oxygen_bond_angstrom": 1.376, "share_of_its_oxygens_on_Si": 0.67, "share_of_its_oxygens_on_Hf": 0.25}, "Ra": {"effective_coordination_number": 5.44, "oxygen_bond_angstrom": 2.763, "share_of_its_oxygens_on_Si": 0.37, "share_of_its_oxygens_on_Hf": 0.58}}, "Si_O_Si_bridges": 41, "oxygens_on_one_Si": 13, "O_O_bonds": 0}, "structure_from_the_learned_potentials": {"cell_angstrom": [10.5, 10.5, 30.0], "elements": "Si O O Si Si O O O O Si O O O Si O Si O Si O O O O Si O Si Si Si Si O O Si O O O Si Si Si Si O O O O Si O O O Si O O O O O O O O Si O O O O O O O O O Si O Si O Si O Si O O O Hf O O Hf O Hf Hf Hf O O Hf Hf O Hf O O O Hf O Hf O O O O O Hf Hf O O Hf O Hf O O O O O O Hf Hf O O Hf O O O O O Hf O Hf O O O Hf O Hf O O O Hf Hf O O Hf O O O O Ra B O B Ra O O B Ra O O Ra O O O O B O", "tags": "011110101110101011011100011100110011010010000101001111111101111000100001212211212121211222211211112122212211112111122122121122222212211212112121111111111111111111", "positions_angstrom": [[6.169, 8.598, 8.766], [7.64, 5.768, 12.985], [9.959, 2.984, 10.297], [8.135, 0.483, 11.491], [9.036, 5.277, 13.71], [3.147, 6.063, 7.007], [5.981, 7.18, 15.543], [7.966, 6.501, 6.263], [6.864, 10.039, 11.564], [9.583, 8.171, 14.376], [2.06, 3.195, 17.072], [3.481, 0.656, 8.426], [1.264, 7.124, 11.672], [1.668, 5.991, 7.697], [10.12, 8.874, 15.663], [1.436, 3.488, 6.398], [1.641, 9.717, 11.54], [2.764, 0.105, 12.255], [7.749, 8.847, 8.957], [4.393, 5.324, 13.349], [5.147, 1.345, 10.4], [4.189, 9.85, 12.174], [9.06, 3.06, 6.743], [9.16, 4.525, 7.388], [2.323, 1.757, 8.614], [0.241, 3.646, 11.583], [4.703, 5.238, 11.787], [0.514, 8.551, 11.64], [2.502, 4.258, 5.385], [5.231, 5.897, 5.607], [8.763, 7.8, 9.719], [2.882, 3.135, 13.841], [0.892, 1.212, 9.136], [1.892, 6.64, 9.177], [5.53, 9.051, 11.692], [3.602, 4.49, 14.53], [6.396, 6.218, 6.751], [6.399, 8.205, 14.393], [6.425, 4.864, 7.688], [9.197, 1.808, 7.777], [9.737, 4.546, 12.436], [5.918, 7.503, 7.606], [6.14, 3.351, 7.111], [2.119, 2.193, 7.062], [5.834, 2.175, 8.18], [3.102, 2.928, 9.464], [3.899, 4.96, 6.034], [5.794, 7.983, 12.87], [10.445, 3.09, 5.803], [4.702, 3.563, 6.362], [2.232, 0.831, 13.65], [2.914, 1.536, 11.506], [10.014, 8.63, 10.352], [1.396, 4.605, 10.975], [5.425, 8.354, 10.225], [3.984, 2.441, 10.738], [4.684, 3.625, 11.509], [8.828, 0.692, 10.071], [7.493, 2.953, 6.228], [3.585, 6.015, 10.952], [9.878, 6.543, 14.284], [10.186, 8.833, 12.981], [8.68, 4.264, 14.894], [9.209, 6.753, 8.595], [0.376, 6.528, 6.776], [5.028, 0.92, 8.845], [8.577, 1.253, 12.741], [9.854, 1.72, 9.259], [5.696, 10.062, 8.345], [9.309, 6.097, 7.146], [1.32, 4.409, 7.758], [2.003, 6.078, 10.692], [7.367, 10.166, 22.798], [7.563, 8.794, 18.986], [2.113, 2.431, 24.563], [5.617, 3.802, 23.088], [3.968, 6.003, 18.578], [5.654, 9.495, 17.127], [3.869, 6.386, 24.191], [1.987, 1.105, 20.408], [2.117, 3.801, 23.09], [5.756, 9.904, 19.202], [9.116, 9.052, 23.09], [4.404, 0.82, 19.437], [5.619, 5.241, 24.614], [7.545, 2.517, 20.469], [0.296, 7.397, 20.521], [7.365, 7.64, 22.606], [0.369, 6.388, 24.191], [0.364, 7.64, 22.606], [9.116, 7.682, 24.564], [4.037, 8.578, 18.884], [3.672, 7.279, 20.413], [5.618, 10.491, 24.613], [0.293, 2.421, 20.395], [5.916, 9.727, 14.788], [0.267, 3.813, 18.956], [9.12, 3.63, 21.007], [2.114, 7.681, 24.566], [0.861, 2.556, 12.638], [2.116, 9.052, 23.092], [7.368, 6.387, 24.19], [3.861, 7.64, 22.607], [6.773, 0.935, 16.194], [0.367, 1.138, 24.188], [0.367, 10.165, 22.8], [1.856, 10.062, 19.11], [5.715, 8.855, 20.925], [1.913, 6.265, 20.155], [9.084, 8.811, 21.048], [0.363, 2.389, 22.604], [0.224, 8.786, 19.056], [2.387, 5.397, 15.068], [2.072, 4.516, 18.454], [7.338, 7.377, 20.415], [9.117, 10.49, 24.614], [3.86, 2.389, 22.605], [5.554, 4.822, 19.298], [0.368, 4.916, 22.801], [2.117, 10.49, 24.614], [2.086, 3.568, 20.928], [5.614, 2.432, 24.559], [2.179, 8.745, 20.893], [4.89, 7.415, 17.258], [2.12, 5.239, 24.615], [3.867, 1.138, 24.189], [9.114, 2.432, 24.56], [3.867, 4.916, 22.8], [5.614, 7.682, 24.562], [9.117, 3.803, 23.088], [6.502, 6.468, 18.387], [7.368, 1.139, 24.187], [3.866, 10.165, 22.8], [7.201, 3.743, 18.882], [3.95, 3.521, 18.966], [5.616, 9.053, 23.09], [3.667, 2.305, 20.563], [7.362, 2.392, 22.603], [5.614, 3.34, 20.946], [9.044, 10.164, 19.54], [9.118, 5.241, 24.614], [5.545, 6.208, 20.773], [7.368, 4.918, 22.798], [9.169, 1.148, 20.853], [9.034, 5.45, 17.413], [7.299, 6.188, 11.729], [9.089, 6.431, 20.063], [6.206, 10.245, 16.053], [0.243, 0.839, 16.011], [4.73, 3.949, 15.508], [6.125, 5.723, 11.216], [2.298, 6.244, 16.171], [4.061, 1.8, 16.826], [8.097, 7.01, 10.975], [7.984, 8.308, 14.203], [6.791, 2.666, 14.16], [3.204, 7.253, 16.281], [7.226, 0.816, 19.334], [1.394, 5.954, 17.16], [0.062, 0.822, 18.757], [2.018, 2.235, 13.316], [2.289, 10.48, 17.305]]}, "structure_after_r2SCAN": {"cell_angstrom": [10.5, 10.5, 30.0], "elements": "Si O O Si Si O O O O Si O O O Si O Si O Si O O O O Si O Si Si Si Si O O Si O O O Si Si Si Si O O O O Si O O O Si O O O O O O O O Si O O O O O O O O O Si O Si O Si O Si O O O Hf O O Hf O Hf Hf Hf O O Hf Hf O Hf O O O Hf O Hf O O O O O Hf Hf O O Hf O Hf O O O O O O Hf Hf O O Hf O O O O O Hf O Hf O O O Hf O Hf O O O Hf Hf O O Hf O O O O Ra B O B Ra O O B Ra O O Ra O O O O B O", "tags": "011110101110101011011100011100110011010010000101001111111101111000100001212211212121211222211211112122212211112111122122121122222212211212112121111111111111111111", "positions_angstrom": [[6.169, 8.598, 8.766], [7.616, 5.72, 12.94], [9.981, 3.009, 10.275], [7.909, 0.659, 11.421], [9.047, 5.324, 13.689], [3.147, 6.063, 7.007], [5.76, 7.202, 15.452], [7.966, 6.501, 6.263], [6.823, 10.004, 11.5], [9.416, 8.284, 14.3], [1.593, 3.272, 16.681], [3.481, 0.656, 8.426], [1.204, 7.16, 11.661], [1.668, 5.991, 7.697], [9.913, 9.145, 15.494], [1.436, 3.488, 6.398], [1.563, 9.758, 11.565], [2.716, 0.151, 12.217], [7.749, 8.847, 8.957], [4.445, 5.285, 13.378], [5.156, 1.388, 10.387], [4.133, 9.885, 12.084], [9.06, 3.06, 6.743], [9.16, 4.525, 7.388], [2.323, 1.757, 8.614], [0.244, 3.705, 11.565], [4.686, 5.274, 11.799], [0.442, 8.585, 11.609], [2.502, 4.258, 5.385], [5.231, 5.897, 5.607], [8.762, 7.807, 9.717], [2.918, 3.186, 13.804], [0.892, 1.212, 9.136], [1.892, 6.64, 9.177], [5.464, 9.055, 11.644], [3.42, 4.634, 14.517], [6.396, 6.218, 6.751], [6.23, 8.217, 14.321], [6.425, 4.864, 7.688], [9.197, 1.808, 7.777], [9.809, 4.681, 12.398], [5.918, 7.503, 7.606], [6.14, 3.351, 7.111], [2.119, 2.193, 7.062], [5.834, 2.175, 8.18], [3.125, 2.962, 9.393], [3.899, 4.96, 6.034], [5.671, 7.944, 12.782], [10.445, 3.09, 5.803], [4.702, 3.563, 6.362], [2.261, 0.916, 13.609], [2.862, 1.531, 11.37], [10.044, 8.633, 10.25], [1.427, 4.62, 10.932], [5.376, 8.345, 10.178], [3.964, 2.474, 10.697], [4.631, 3.666, 11.476], [8.811, 0.723, 10.094], [7.493, 2.953, 6.228], [3.556, 6.102, 11.032], [9.76, 6.661, 14.267], [9.978, 8.861, 12.843], [8.7, 4.284, 14.842], [9.209, 6.753, 8.595], [0.376, 6.528, 6.776], [5.028, 0.92, 8.845], [8.055, 1.689, 12.544], [9.854, 1.72, 9.259], [5.696, 10.062, 8.345], [9.309, 6.097, 7.146], [1.32, 4.409, 7.758], [1.984, 6.121, 10.714], [6.842, 10.214, 22.613], [7.037, 8.852, 18.815], [1.588, 2.479, 24.378], [5.092, 3.85, 22.903], [3.484, 6.024, 18.326], [5.192, 9.564, 16.932], [3.344, 6.434, 24.006], [1.443, 1.198, 20.248], [1.592, 3.849, 22.905], [5.224, 9.957, 19.031], [8.591, 9.1, 22.906], [3.842, 0.824, 19.31], [5.094, 5.288, 24.429], [7.027, 2.574, 20.286], [-0.212, 7.475, 20.34], [6.84, 7.688, 22.421], [-0.156, 6.435, 24.006], [-0.161, 7.687, 22.421], [8.592, 7.73, 24.379], [3.643, 8.547, 18.678], [3.158, 7.321, 20.215], [5.093, 10.539, 24.428], [-0.217, 2.522, 20.2], [5.722, 9.735, 14.632], [-0.148, 3.872, 18.703], [8.606, 3.698, 20.803], [1.589, 7.729, 24.381], [0.864, 2.622, 12.632], [1.591, 9.099, 22.907], [6.843, 6.435, 24.005], [3.336, 7.687, 22.422], [6.35, 1.009, 16.062], [-0.158, 1.186, 24.003], [-0.158, 10.213, 22.615], [1.283, 10.171, 18.938], [5.197, 8.904, 20.752], [1.394, 6.348, 19.904], [8.559, 8.886, 20.868], [-0.162, 2.437, 22.419], [-0.317, 8.853, 18.884], [2.097, 5.526, 14.716], [1.627, 4.56, 18.083], [6.806, 7.421, 20.226], [8.592, 10.538, 24.429], [3.335, 2.437, 22.42], [5.03, 4.84, 19.094], [-0.157, 4.964, 22.616], [1.592, 10.538, 24.43], [1.564, 3.628, 20.788], [5.089, 2.48, 24.374], [1.677, 8.808, 20.688], [4.494, 7.432, 17.074], [1.594, 5.287, 24.43], [3.342, 1.186, 24.004], [8.589, 2.48, 24.375], [3.342, 4.964, 22.616], [5.089, 7.73, 24.377], [8.592, 3.851, 22.903], [6.039, 6.497, 18.273], [6.842, 1.187, 24.002], [3.341, 10.213, 22.616], [6.685, 3.775, 18.679], [3.397, 3.542, 18.755], [5.091, 9.101, 22.905], [3.13, 2.366, 20.378], [6.837, 2.439, 22.418], [5.085, 3.401, 20.747], [8.514, 10.231, 19.367], [8.593, 5.289, 24.429], [4.997, 6.23, 20.583], [6.843, 4.966, 22.613], [8.657, 1.223, 20.665], [8.562, 5.574, 17.341], [7.282, 6.18, 11.704], [8.581, 6.503, 19.916], [5.845, 10.293, 15.904], [-0.187, 1.23, 15.915], [4.368, 4.288, 15.736], [6.1, 5.737, 11.181], [1.941, 6.361, 15.848], [3.651, 1.776, 16.617], [8.086, 7.013, 10.958], [7.809, 8.307, 14.122], [6.489, 3.035, 14.299], [2.868, 7.351, 15.98], [6.688, 0.871, 19.194], [1.032, 6.041, 16.81], [-0.461, 0.908, 18.592], [2.019, 2.304, 13.312], [1.801, 10.588, 17.184]]}, "run_times": ["melt and quench of 2 cells with the learned potential PET-MAD, 64 runs (162 atoms): 3,363 to 5,382 s each on 4 vCPUs (AMD EPYC).", "r²SCAN relaxation, 128 runs (162 atoms): 277 to 1,927 s each on 16 vCPUs (AMD EPYC, Intel Xeon).", "HSE06 single point, 4 runs (162 atoms): 402 to 919 s each on 16 vCPUs (AMD EPYC, Intel Xeon)."]}